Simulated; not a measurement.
{"formula": "TiVP", "space_group": "Pnma", "property": "plasma frequency and Fermi velocity", "method": {"name": "r²SCAN", "program": "The DFT code and BoltzTraP2 26.3.1", "known_error": "In our tests on 28 metals, its plasma frequencies missed the measured ones by 13% in the median and were mostly too high, most of all in the magnets Fe and FeSn, at 1.7 and 2.6 times the measured."}, "notes": ["BoltzTraP2 interpolated the bands from 1456 irreducible k-points. The sums over the Fermi surface are at 300 K, without spin–orbit coupling. The plasma frequency is Drude's, unscreened. All electrons are taken to have one mean free path λ, which isn't calculated. Correlations that make electrons heavier are left out."], "structure": {"cell": {"a": 6.332, "b": 3.34, "c": 7.632}, "sites": [["Ti", "4c", 0.0439, 0.25, 0.1677], ["V", "4c", 0.1329, 0.25, 0.5591], ["P", "4c", 0.2534, 0.25, 0.8601]], "relaxed_in": "r²SCAN", "starting_structure": "a calculated one from the Materials Project"}, "values": {"plasma_frequency_eV": 2.76, "rms_fermi_velocity_1e5_m_per_s": 3.09, "resistivity_times_mean_free_path_1e-16_ohm_m2": 21.2, "lowest_plasma_frequency_eV": 2.49, "highest_plasma_frequency_eV": 2.92, "resistivity_times_mean_free_path_along_best_axis_1e-16_ohm_m2": 19.2, "resistivity_times_mean_free_path_along_worst_axis_1e-16_ohm_m2": 25.3}, "ground_state": {"method": "r²SCAN", "program": "dft", "energy_above_hull_meV_per_atom": 0, "magnetic_order": "none"}, "notes_on_the_results": {"notes": ["The plasma frequency is 2.92 eV along c, 2.86 along a and 2.49 along b, with a root mean square of 2.76. On their own k-mesh, these sums have 0.41 states per eV and atom at the Fermi level.", "The resistivity times λ is 19.2 × 10⁻¹⁶ Ω m² along a, 20.1 along c and 25.3 along b, with a harmonic mean of 21.2."]}, "run_times": {"this_property": ["r²SCAN single point with band energies, 7 runs (12 atoms, 280 k-points): from 8 s (bands at 96 k-points) to 28 s (bands at 1,456 k-points) on 16 vCPUs (AMD EPYC), summing to 95 s.", "BoltzTraP2, band interpolation and Boltzmann transport, 4 runs (12 atoms, 8 bands): from 3 s (96 irreducible k-points) to 11 s (1,456 irreducible k-points) on 4 vCPUs (Intel Xeon), summing to 21 s.", "Together these used 27 vCPU-minutes."]}}